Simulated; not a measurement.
{"formula": "KLiP2O6", "space_group": "P2_1/c", "property": "relaxed structure and formation energy", "method": {"name": "r²SCAN", "program": "dft", "known_error": "On oxides and halides in our tests, it missed measured formation enthalpies by 0.07 eV per atom and volumes by 1% on average. Its competing phases and elements may have used any of our builds. Put on one zero, their energies agreed within 0.13 meV per atom in nine of ten, but about one magnetic run in fifty ended in another state."}, "notes": ["A learned potential took the relaxation's first steps, and DFT finished it. No distortion of lower symmetry was looked for, except any that an order of spins or orbitals brings, so the crystal may be unstable against one.", "The hull is built from a list of measured and predicted phases of these elements, in the same method. Most of those were relaxed by a learned potential and then loosely by DFT, which in a few left the potential's cell as it was.", "A label such as K1 counts that element's sites, in the structure's order.", "The formation energy is relative to bcc K, bcc Li, black P (measured enthalpies usually start from red P or else from white P, which lies higher) and O₂ molecules.", "A real form can lie above another if it is made at high pressure or temperature. DFT can also misrank two forms, as r²SCAN puts rutile above anatase, and hcp Co above bcc.", "The gap in r²SCAN is typically 20 to 30% too narrow, by our tests."], "structure": {"cell": {"a": 13.722, "b": 5.519, "c": 15.439, "beta": 108.45}, "sites": [["K", "4e", 0.1237, 0.1746, 0.3692], ["K", "4e", 0.3746, 0.163, 0.6396], ["Li", "4e", 0.0726, 0.1835, 0.1392], ["Li", "4e", 0.4297, 0.1933, 0.8894], ["P", "4e", 0.1416, 0.6473, 0.516], ["P", "4e", 0.1444, 0.6832, 0.1938], ["P", "4e", 0.3398, 0.669, 0.4801], ["P", "4e", 0.3558, 0.6886, 0.8073], ["O", "4e", 0.0719, 0.6949, 0.4222], ["O", "4e", 0.0963, 0.5976, 0.7181], ["O", "4e", 0.1133, 0.6648, 0.0837], ["O", "4e", 0.1223, 0.0594, 0.7241], ["O", "4e", 0.1519, 0.1029, 0.0542], ["O", "4e", 0.2536, 0.7445, 0.0236], ["O", "4e", 0.2667, 0.7191, 0.2181], ["O", "4e", 0.2981, 0.6862, 0.8837], ["O", "4e", 0.3332, 0.0967, 0.9613], ["O", "4e", 0.3833, 0.0651, 0.2926], ["O", "4e", 0.4365, 0.6198, 0.3291], ["O", "4e", 0.4363, 0.7184, 0.0383]], "relaxed_in": "r²SCAN", "before_relaxation": {"source": "a measured one from the Crystallography Open Database", "space_group": "P2_1/c", "cell": {"a": 13.72, "b": 5.512, "c": 15.43, "beta": 108.53}, "sites": [["K", "4e", 0.1253, 0.1756, 0.368], ["K", "4e", 0.3745, 0.1661, 0.6404], ["Li", "4e", 0.0721, 0.183, 0.1381], ["Li", "4e", 0.4308, 0.197, 0.8898], ["P", "4e", 0.1416, 0.6507, 0.5149], ["P", "4e", 0.1453, 0.6837, 0.193], ["P", "4e", 0.3393, 0.6688, 0.4793], ["P", "4e", 0.3559, 0.6919, 0.8066], ["O", "4e", 0.0717, 0.7024, 0.4223], ["O", "4e", 0.0956, 0.6001, 0.7164], ["O", "4e", 0.1152, 0.6626, 0.0836], ["O", "4e", 0.1244, 0.0575, 0.7238], ["O", "4e", 0.1509, 0.0988, 0.0517], ["O", "4e", 0.2528, 0.7437, 0.0216], ["O", "4e", 0.2662, 0.7235, 0.2183], ["O", "4e", 0.2992, 0.6888, 0.8831], ["O", "4e", 0.3329, 0.0963, 0.9613], ["O", "4e", 0.3855, 0.059, 0.2935], ["O", "4e", 0.4349, 0.6151, 0.327], ["O", "4e", 0.4351, 0.7194, 0.0373]]}}, "values": {"formation_energy_eV_per_atom": -2.454, "energy_above_hull_meV_per_atom": 9, "cohesive_energy_eV_per_atom": 5.08, "band_gap_eV": 6.11, "gap_is_direct": true, "least_direct_gap_eV": 6.11, "density_g_per_cm3": 2.44, "volume_Å3_per_atom": 13.86, "magnetic_order": "none", "dimensions_of_bonding": 3, "is_polar": false, "nearest_neighbours_Å": {"P–O": 1.48, "Li–O": 1.89, "K–O": 2.67}, "neighbours": {"K1": "11 O at 2.67 to 3.55 Å and 1 Li at 3.39 Å [1 more O at 3.85 Å]", "K2": "9 O at 2.76 to 3.39 Å [3 more O at 3.84 to 3.96 Å]", "Li1": "4 O (2 at 1.91, 1 at 1.94 and 1 at 2.00 Å) [LiO₄ tetrahedron, angles 102 to 118°]", "Li2": "4 O at 1.89 to 2.05 Å [LiO₄ tetrahedron, angles 99 to 119°]", "P1, P2, P3 and P4": "4 O at 1.48 to 1.63 Å", "O1, O5 and O9": "1 P at 1.48 to 1.49 Å, 1 Li at 1.91 to 2.05 Å and 2 K at 2.92 to 3.19 Å", "O2, O10 and O11": "1 P at 1.48 to 1.49 Å, 1 Li at 1.94 to 1.98 Å and 2 K (1 at 2.70 to 2.77 and 1 at 3.15 to 3.39 Å)", "O3": "2 P at 1.61 and 1.62 Å (127° apart) and 1 K at 3.55 Å", "O4 and O12": "1 P at 1.48 Å, 1 Li at 1.89 to 1.91 Å and 1 K at 2.67 to 2.90 Å", "O6": "2 P at 1.61 and 1.62 Å (132° apart) and 2 K at 3.02 and 3.39 Å", "O7 and O8": "2 P at 1.61 to 1.63 Å (124 to 134° apart) and 1 K at 3.04 to 3.07 Å"}, "shortest_distances_of_other_pairs_Å": {"K–P": 3.41, "Li–Li": 3.97}, "lowest_mixture_of_other_formulas": [{"formula": "KPO3", "space_group": "P2_1/c", "share_of_atoms": 0.5, "formation_energy_eV_per_atom": -2.45, "structure_is_from": "the Materials Project"}, {"formula": "LiPO3", "space_group": "P2/c", "share_of_atoms": 0.5, "formation_energy_eV_per_atom": -2.458}], "energy_above_that_mixture_meV_per_atom": 1}, "measured": ["Measured at an unlisted temperature: a = 13.720 Å, b = 5.512 Å, c = 15.430 Å and β = 108.53° (Acta Crystallographica C 39, 1597, 1983; COD 1008218). The relaxed volume is 0.2% larger. In the measured cell, the relaxed fractional coordinates put every atom within 0.05 Å of its measured place.", "Measured: volume 13.83 Å³/atom (diffraction)."], "notes_on_the_results": {"notes": ["Through its 4 O, each Li shares corners with 4 P. Through its 4 O, each P shares corners with 2 Li and 2 P (P–O–P 124 to 134°). That count leaves out K.", "The crystal lies 9 meV per atom above another structure of this formula, a measured one (COD 1008946) in space group C2/c. That structure has a formation energy of −2.462 eV per atom and 14.0 Å³ per atom, and is listed with 80 atoms in its primitive cell. On its own mesh of k-points, that structure's gap is 6.2 eV in r²SCAN.", "The relaxed crystal is itself among the listed phases, one from the Materials Project, and the Materials Project or the COD lists a sample in its space group.", "No moments survive from a start with parallel spins.", "The band gap is direct, at Γ. The valence bands are as high at the zone-boundary point k = (0.5, 0, 0), to within 0.01 eV. Here k is in the reciprocal axes of the conventional cell."]}, "run_times": {"relaxation_and_ground_state": ["The learned potential PET-MAD, first guess at the structure, which DFT may not use (80 atoms): 36 s on 4 vCPUs (AMD EPYC).", "r²SCAN single point, 2 runs (80 atoms): 18 s (40 k-points) and 51 s (12 k-points, spin-polarised) on 16 vCPUs.", "r²SCAN relaxation (80 atoms, 12 k-points, 7 steps): 53 s on 16 vCPUs (Intel Xeon).", "r²SCAN single point with band energies, 2 runs (80 atoms, 12 k-points): 23 s (bands at 33 k-points) and 24 s (bands at 21 k-points) on 16 vCPUs (AMD EPYC).", "Together these used 47 vCPU-minutes."]}}